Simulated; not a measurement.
{"property": "XPS core-level shifts at a defect", "host": "rutile SnO₂", "formula": "SnO2", "space_group": "P4_2/mnm", "defect": "Ag on a site of Sn", "symbol": "Ag_Sn(+1)", "charge": 1, "series": ["Core-level shifts of the host's atoms around a guest on a site of Sn in rutile SnO₂"], "method": "Every value is calculated by DFT, and not measured, in the plane-wave PAW program VASP 6.6.1. The cell has 120 sites, on a lattice from r²SCAN in our DFT code, with one mean-value k-point, a cutoff of 410 eV and the PAW files Ag, O and Sn_d. The start is the lowest state of this charge in an earlier search of many sites, shapes and spins, in r²SCAN and HSE06. Its relaxation is in the meta-GGA r²SCAN, as a closed shell. That state's bonds, charges and core levels are used to choose at most three atoms, within 5.5 Å of the defect. On that structure, r²SCAN, the screened hybrid HSE06 and the GGA PBEsol give each one's binding energy as the difference of two total energies (ΔSCF), without and with a whole core hole. Its electron leaves the cell, the valence electrons relax, and the atoms and the other core electrons are held. The hole has no spin, and there is no spin–orbit coupling. Such an energy holds a constant of the PAW file, so only its shift is given, from a reference in the same supercell. Our own code aligns each cell with the perfect one by its far atoms' core levels, and takes out the potential of a charged defect's images, as Kumagai and Oba's point charges (Phys. Rev. B 89, 195205) in the crystal's calculated static permittivity. Bader charges are from critic2, with the smooth valence density summed in the whole density's basins, so they can differ from all-electron ones. The warm-ups start from neutral atoms' density, which in a charged cell draws a harmless warning from VASP's mixer (BRMIX).", "definitions": "A positive shift is to a higher binding energy. It's that between two peaks of one sample, with one Fermi level, in the limit of few defects. A defect that moves the Fermi level also moves all the peaks together, which isn't counted. A charged defect's own potential is counted, with no screening by free carriers or by a nearby defect of the other sign. The initial-state part is from the Kohn–Sham core level in the ground state, and the screening part is the rest, which is negative where the electrons screen the hole better than at the reference. The final state is the one that an SCF with a closed shell reached, and there are no satellites, widths or intensities. Few atoms lie beside a dilute defect, so a shift doesn't show that its peak could be seen. A small v is a vacancy.", "lab_check": "This method missed its lab check, whose mark was a mean miss of 25%. On 36 shifts of a host's atom with one or two known bonds changed, r²SCAN's mean miss was 0.63 eV, or 56% of the measured shifts' mean size (59% in HSE06 and 52% in PBEsol). Of the 34 that were measured at 0.3 eV or more, it gave 33 the right sign and 1 almost no shift, but it gave the smaller shift of Si–H in silicon the wrong sign. All are lines of O, C, Si, Ge or As, so no metal's line was checked, and none was measured at a lone defect in a bulk crystal. They are of the same bond at a surface, at an interface or in a film, where its strain, screening and charge differ. Our shift was too large in 13 of the 14 where our defect was charged (mostly O–H), and too small in 15 of the 22 where it was neutral. On 6 shifts between two forms of a guest, mostly in heavily doped or implanted samples, r²SCAN's mean miss was 2.55 eV (89%), with every sign right. Most of that miss is from two shifts in SiO₂ between forms of opposite charge, which it made about 2.5 times too large.", "known_error": "In our tests in r²SCAN, a cell about twice as large moved 35 shifts at 16 charged defects by a mean 0.02 eV (1.5% of their mean size) and at most 0.08, and 12 shifts at 6 neutral ones by a mean 0.04 eV (6%) and at most 0.15, at a deep defect in silicon. A cutoff of 600 eV with harder PAW files for the light elements moved 20 shifts by a mean 0.01 eV (0.7%). Like atoms' core levels in the perfect cells differ by up to 0.04 eV, and mostly by under 0.01, so a shift of under 0.1 eV means little. Searching 47 defects again, with three times the random moves, found a state that was over 0.1 eV lower at 5 of their 154 stable charges (3%), all in oxides.", "notes": ["Ag's own line isn't given, as this defect is the reference for Ag's other forms in this crystal."], "lines": [{"line": "O 1s", "atom": "O4", "which": "the O whose bonds the defect changes most, or one of several such, which is on or near a site of its own, 2.0 Å from the nearest part of the defect", "neighbours_in_r²SCAN": "1 Ag at 2.03 Å and 2 Sn at 2.08 to 2.10 Å", "Bader_charge_in_r²SCAN_e": -1.05, "against": "the line of O in the perfect crystal", "no_value": {"r²SCAN": "With the core hole, a level was partly filled."}}, {"line": "Sn 3d", "atom": "Sn8", "which": "of the Sn at and around the defect, the one with the largest initial-state shift, which is on or near a site of its own, 3.2 Å from the nearest part of the defect", "neighbours_in_r²SCAN": "6 O at 2.05 to 2.08 Å", "Bader_charge_in_r²SCAN_e": 2.58, "against": "the line of Sn in the perfect crystal", "shift_eV": {"r²SCAN": 0.27, "HSE06": 0.33, "PBEsol": 0.23}, "agreement_between_methods": "The three methods agree on the sign. They span 0.10 eV, or 36% of their mean size.", "parts_in_r²SCAN_eV": {"initial_state": 0.35, "screening": -0.08}, "alignment_and_images_included_in_r²SCAN_eV": 0.2, "reference_sites_in_r²SCAN": [{"neighbours": "6 O at 2.06 to 2.07 Å", "Bader_charge_e": 2.58}]}], "structure_in_r²SCAN": {"shape": "One Ag lies on a 6-fold site of Sn, with 6 O at 2.01 to 2.03 Å.", "largest_force_eV_per_Å": 0.03, "nearest_and_most_shifted_atoms": {"columns": "atom, x, y and z (Å from the defect's middle), Bader charge (e), and initial-state shift (eV; O 1s and Sn 3d) from its own site in the perfect crystal, or for one of the defect's own atoms from its reference", "rows": ["Ag1 0.000 0.000 0.000 +1.53 –", "O2 1.420 1.428 0.000 -1.05 +1.02", "O3 -1.419 -1.428 0.000 -1.05 +1.02", "O4 -0.910 0.906 -1.567 -1.05 +1.10", "O5 0.911 -0.905 1.567 -1.05 +1.10", "O6 0.911 -0.906 -1.567 -1.05 +1.10", "O7 -0.911 0.906 1.567 -1.05 +1.10", "Sn8 0.000 0.000 -3.207 +2.58 +0.35", "Sn9 0.000 0.000 3.207 +2.58 +0.35", "O10 -1.464 3.312 0.000 -1.28 +0.32", "O11 1.464 -3.312 0.000 -1.28 +0.32", "O12 -3.314 1.461 0.000 -1.28 +0.30", "O13 3.315 -1.461 0.000 -1.28 +0.30", "Sn14 -2.369 -2.370 -1.616 +2.58 +0.32", "Sn15 2.369 2.371 1.617 +2.58 +0.32", "Sn16 2.369 2.371 -1.616 +2.58 +0.32", "O17 -3.273 -3.271 0.000 -1.26 +0.43", "O18 3.273 3.271 0.000 -1.26 +0.43"]}, "primitive_cell_Å": ["0.0000 0.0000 3.2007", "4.7596 0.0000 0.0000", "0.0000 4.7596 0.0000"], "supercell_matrix": [[-2, 2, -1], [2, -1, -2], [-2, -2, 1]], "nearest_image_Å": 12.4}, "run_times": ["r²SCAN relaxation in VASP, with core levels and a triplet's single point (120 atoms): 720 s on 16 vCPUs (AMD EPYC).", "r²SCAN relaxation of the perfect cell in VASP, with core levels (120 atoms): 275 s on 16 vCPUs (AMD EPYC).", "r²SCAN single point in VASP, and its Bader charges in critic2, 2 runs (120 atoms): 169 to 174 s each on 16 vCPUs (AMD EPYC).", "r²SCAN single points without a core hole and with each, in VASP, from a semilocal warm-up, 3 runs (120 atoms): 376 to 880 s each on 16 vCPUs (AMD EPYC).", "HSE06 single point without a core hole, in VASP, from a semilocal warm-up, 2 runs (120 atoms): 693 to 779 s each on 16 vCPUs (AMD EPYC).", "HSE06 single point with a core hole, in VASP, from a semilocal warm-up, 2 runs (120 atoms): 1,189 to 1,626 s each on 16 vCPUs (AMD EPYC).", "PBEsol single points without a core hole and with each, in VASP, from a semilocal warm-up, 2 runs (120 atoms): 220 to 745 s each on 16 vCPUs (AMD EPYC).", "PBEsol single point without a core hole, in VASP, from a semilocal warm-up (120 atoms): 95 s on 16 vCPUs (Intel Xeon)."]}